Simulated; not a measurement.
{"formula": "BeGeN2", "space_group": "I-42d", "property": "self-trapping of a carrier as a small polaron", "of": {"carrier": "hole"}, "method": {"name": "r²SCAN supercell at one k-point, searched from several distortions in PBEsol, with the carrier's self-interaction avoided by taking its energy from an orbital of the distorted, neutral cell and its forces from a run with a twentieth of it, and corrected for the cell's size", "program": "VASP 6.6.1, with our DFT code for the permittivities, and pydefect 0.10.1 for the correction", "known_error": "In 34 cases in oxides and halides, of which only three were free holes, it agreed with measurement on whether a carrier traps itself."}, "notes": ["A starting distortion around a single atom was calculated for N, and for no other element.", "The remaining notes are on the crystal's structure and ground state.", "The gap in r²SCAN is typically 20 to 30% too narrow, by our tests."], "caution": "Some of these results are doubtful; see the notes after them.", "structure": {"cell": {"a": 4.177, "c": 8.429}, "sites": [["Be", "4a", 0, 0, 0], ["Ge", "4b", 0, 0, 0.5], ["N", "8d", 0.2321, 0.25, 0.125]], "relaxed_in": "r²SCAN", "starting_structure": "a calculated one from the Alexandria database"}, "values": {"trapping_energy_eV": 0.0}, "ground_state": {"method": "r²SCAN", "program": "our DFT code", "energy_above_hull_meV_per_atom": 0, "magnetic_order": "none"}, "notes_on_the_results": {"notes": ["The supercell has 96 atoms, and its images lie 9.8 Å apart. In that cell, at one mean-value k-point, away from Γ, VASP relaxed one starting distortion with PBEsol, in which it never bound the hole, and then that one with r²SCAN. In r²SCAN, at that k-point, the undistorted cell's highest filled orbital is 81% on N, 12% on Ge and 7% on Be, counting only what lies within spheres about the atoms.", "No self-trapped hole was found. Held on a single N (one with 2 Be and 2 Ge neighbours), it costs 0.29 eV more than a free hole at the valence-band top, and is on the verge of spreading out. So the trapping energy is given as 0. A large polaron, wider than the cell, isn't ruled out.", "Another form of this crystal is 3 meV per atom lower, so this one may be unstable to a distortion that this supercell can't hold."]}, "run_times": {"this_property": ["Our DFT code, r²SCAN single point (8 atoms, 128 k-points): 6 s on 4 vCPUs (AMD EPYC).", "Our DFT code, r²SCAN DFPT Γ-point phonons, permittivity and Born charges with their ground state (8 atoms, 128 k-points, further k-points of its own for the field's response): 21 s on 4 vCPUs (AMD EPYC).", "pydefect, finite-size charge corrections, 2 runs: 2 to 6 s each on 4 vCPUs (AMD EPYC)."]}}